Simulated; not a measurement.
{"formula": "NaMn(SO4)2", "space_group": "C2/m", "property": "altermagnetism and spin splitting", "method": {"name": "r²SCAN+U (U = 1.7 eV on Mn)", "program": "dft", "known_error": "Its classing of a given order agreed with a second analysis for all 137 antiferromagnets in our tests, so it is as sure as the calculated order and structure."}, "notes": ["These values belong to the calculated collinear order, which may well not be the real one, and another order would have others.", "In the calculated order, spins are opposed in half of the Mn–Mn pairs at 4.71 Å and in all at 5.27 Å. The real crystal's pattern can be another.", "The remaining notes are on the crystal's structure and ground state.", "In our tests on oxides, the gap in r²SCAN with a U missed measured ones by 0.5 eV on average, and was about as often too wide as too narrow.", "r²SCAN+U can choose the wrong magnetic order, or give one to a crystal that really has none."], "structure": {"cell": {"a": 7.802, "b": 5.271, "c": 7.117, "beta": 93.98}, "sites": [["Na", "2a", 0, 0, 0], ["Mn", "2c", 0, 0, 0.5], ["S", "4i", 0.3638, 0, 0.7257], ["O", "4i", 0.2391, 0, 0.5541], ["O", "4i", 0.2819, 0, 0.9006], ["O", "8j", 0.0273, 0.2702, 0.2897]], "relaxed_in": "r²SCAN+U (U = 1.7 eV on Mn)", "starting_structure": "a calculated one, made by putting other elements into a structure from the Materials Project or the Crystallography Open Database and relaxing it with the learned potential PET-OMat"}, "values": {"is_altermagnet": false, "largest_spin_moment_within_a_sphere_μB": 3.34}, "ground_state": {"method": "r²SCAN+U", "program": "dft", "energy_above_hull_meV_per_atom": 0, "magnetic_order": "antiferromagnetic"}, "notes_on_the_results": {"notes": ["It isn't an altermagnet, since a translation takes one spin's atoms to the other's, which makes the two spins' bands the same at every k-point. None of the orders that were searched is one."]}}